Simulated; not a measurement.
{"formula": "Ba6BiSb2P", "space_group": "P2_1/c", "property": "effective masses", "method": {"name": "r²SCAN+rVV10 without spin–orbit coupling or phonons, as the bare bands' conductivity masses, averaged over each edge's carriers at 300 K", "program": "The DFT code and BoltzTraP2 26.3.1"}, "notes": ["A carrier's mass is the harmonic mean over directions.", "The distance to the next band is the least at one k-point, among the states within 0.1 eV of the edge.", "Spin–orbit coupling on its heavy atoms can change the masses markedly.", "Spin–orbit coupling splits a degenerate valence top, and can make the holes' density-of-states mass lighter.", "Coordinates of k are in the reciprocal axes of the conventional cell.", "The remaining notes are on the crystal's structure and ground state.", "Without spin–orbit coupling, the gap in r²SCAN+rVV10 of a compound of Pb, Bi or Po can be far wider than the real one, as it is in PbTe and Bi₂Te₃.", "With spin–orbit coupling a gap in r²SCAN+rVV10 is usually too narrow, so it needn't be nearer the real one than the gap without."], "caution": "Some of these results are doubtful; see the notes after them.", "values": {"electron_mass_mₑ": 0.29, "electron_masses_by_direction_mₑ": {"at 13° from [10−1]": 0.26, "across that direction": 0.31}, "electron_density_of_states_mass_mₑ": 0.27, "effective_density_of_conduction_states_at_300_K_per_cm3": 3.5e+18, "conduction_bottom_at": "Γ", "distance_to_the_next_conduction_band_eV": 0.48, "hole_mass_mₑ": 3.1, "hole_masses_by_direction_mₑ": {"along b": 2.6, "at 5° from a": 3.0, "at 5° from the normal to the ab plane": 4.3}, "hole_density_of_states_mass_mₑ": 6.1, "effective_density_of_valence_states_at_300_K_per_cm3": 3.7e+20, "valence_top_at": "zone-boundary point k = (0.5, 0.5, −0.5)", "distance_to_the_next_valence_band_eV": 0.0}, "structure": {"cell": {"a": 8.421, "b": 9.082, "c": 14.518, "beta": 125.22}, "sites": [["Ba", "4e", 0.1284, 0.1771, 0.4326], ["Ba", "4e", 0.2543, 0.6977, 0.4262], ["Ba", "4e", 0.4099, 0.0759, 0.2615], ["Bi", "2a", 0, 0, 0], ["Sb", "4e", 0.22, 0.0816, 0.7485], ["P", "2d", 0.5, 0, 0.5]], "relaxed_in": "r²SCAN+rVV10", "starting_structure": "a calculated one from the Alexandria database"}, "ground_state": {"method": "r²SCAN+rVV10", "program": "dft", "energy_above_hull_meV_per_atom": 67, "magnetic_order": "none"}, "notes_on_the_results": {"notes": ["The valence band comes within 0.02 eV of its top at Γ too.", "Two bands meet at the valence top, to within 5 meV."], "on_the_method": {"known_error": "We have no test on bands as narrow as its holes', whose masses depend strongly on the functional, and whose real carriers often hop as small polarons."}}, "run_times": {"this_property": ["r²SCAN+rVV10 single point with band energies, 6 runs (20 atoms, 36 k-points): from 20 s (bands at 25 k-points) to 1.7 min (bands at 320 k-points) on 16 vCPUs (AMD EPYC), summing to 7.2 min.", "BoltzTraP2, band interpolation and Boltzmann transport (20 atoms, 10 bands, 573 irreducible k-points): 15 s on 4 vCPUs (AMD EPYC).", "Together these used 1.9 vCPU-hours."]}}